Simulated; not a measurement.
{"formula": "PbPo", "space_group": "Fm-3m", "property": "Raman spectrum", "method": {"name": "harmonic modes at Γ, from force constants by displacements in r²SCAN+rVV10, and Born charges by perturbation theory in r²SCAN", "program": "The DFT code, with our own scripts for the modes and their symmetries", "known_error": "In our tests on 40 insulators, half of 110 measured Raman lines were met within 1.4%, and nine in ten within 7%."}, "notes": ["The vibrations are calculated without spin–orbit coupling, which can shift them with such heavy atoms.", "The remaining notes are on the crystal's structure and ground state.", "Rough estimates, from structures that learned potentials relaxed, put some other structures of this formula higher, and DFT didn't calculate them.", "Nearly all the compounds of Po from which the hull is built are copies of like elements' compounds, so a missing competing phase is likelier than usual.", "Without spin–orbit coupling, the gap in r²SCAN+rVV10 of a compound of Pb, Bi or Po can be far wider than the real one, as it is in PbTe and Bi₂Te₃.", "With spin–orbit coupling a gap in r²SCAN+rVV10 is usually too narrow, so it needn't be nearer the real one than the gap without."], "caution": "Some of these results are doubtful; see the notes after them.", "structure": {"cell": {"a": 6.618}, "sites": [["Pb", "4a", 0, 0, 0], ["Po", "4b", 0.5, 0.5, 0.5]], "relaxed_in": "r²SCAN+rVV10", "starting_structure": "a measured one from the Crystallography Open Database"}, "values": {"lines_allowed_by_symmetry": 0, "strongest_line_cm-1": null, "strongest_line_percent_of_area": null, "strongest_line_efficiency_1e-9_per_cm_per_sr": 0, "total_efficiency_1e-9_per_cm_per_sr": 0, "lines": [], "optical_modes_by_where_symmetry_allows_them": {"infrared": "T1u"}, "mean_electronic_permittivity": 35.01}, "ground_state": {"method": "r²SCAN+rVV10", "program": "dft", "energy_above_hull_meV_per_atom": 0, "magnetic_order": "none"}, "notes_on_the_results": {"notes": ["There is no first-order Raman line. Weaker scattering by pairs of phonons isn't calculated.", "The lowest frequency is too near zero to tell whether the crystal would distort, since for such a vibration a real one under 20 cm⁻¹ can't be told from an imaginary one.", "The polar mode at 19 cm⁻¹ is so soft that a small error in the forces would move it far.", "A separate calculation of its harmonic spectrum, by frozen waves, found no imaginary mode at its own wavevectors."]}, "run_times": {"this_property": ["r²SCAN+rVV10 finite-difference Γ-point phonons with their ground state (2 atoms, 8×8×8 k-mesh): 15 s on 4 vCPUs (AMD EPYC 9R45).", "r²SCAN+rVV10 finite-difference Γ-point phonons with their ground state (2 atoms, 13×13×13 k-mesh): 4 s on one H100 GPU.", "r²SCAN DFPT permittivity and Born charges with their ground state (2 atoms, 8×8×8 k-mesh, 12×12×12 non-uniform k-mesh for the field's response in a reduced basis): 85 s on 4 vCPUs (Intel Xeon Platinum 8375C).", "Together these used 6.7 vCPU-minutes and 4 s of an H100."]}}